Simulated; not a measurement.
{"formula": "MgZr2N", "space_group": "R-3m", "property": "relaxed structure and formation energy", "method": {"name": "r²SCAN", "program": "dft", "known_error": "On compounds other than oxides and halides in our tests, it missed measured formation enthalpies by 0.06 eV per atom and volumes by 1.6% on average. Its competing phases and elements may have used one too. Put on one zero, their energies agreed within 0.13 meV per atom in nine of ten, but about one magnetic run in fifty ended in another state."}, "notes": ["A learned potential took the relaxation's first steps, and DFT finished it. No distortion of lower symmetry was looked for, except any that an order of spins or orbitals brings, so the crystal may be unstable against one.", "The hull is built from a list of measured and predicted phases of these elements, in the same method. Most of those were relaxed by a learned potential and then loosely by DFT, which in a few left the potential's cell as it was.", "In our tests the cohesive energies of 22 transition metals missed by 0.4 eV per atom on average, and a compound carries its elements' errors in proportion.", "The states at the Fermi level are averaged over about 0.1 eV.", "The formation energy is relative to hcp Mg, ω-Zr (lower in r²SCAN than its usual form) and N₂ molecules.", "Our list of phases has no other structure of this formula, so none was compared."], "values": {"formation_energy_eV_per_atom": -0.973, "energy_above_hull_meV_per_atom": 62, "cohesive_energy_eV_per_atom": 5.44, "band_gap_eV": 0.0, "states_at_fermi_level_per_eV_per_atom": 0.67, "unenhanced_sommerfeld_coefficient_mJ_per_K2_per_mol_of_atoms": 1.59, "density_g_per_cm3": 5.08, "volume_Å3_per_atom": 18.04, "magnetic_order": "none", "dimensions_of_bonding": 3, "is_polar": false, "nearest_neighbours_Å": {"Zr–N": 2.26, "Mg–Zr": 3.24}, "neighbours": {"Mg": "6 Zr at 3.24 Å and 6 Mg at 3.29 Å [cuboctahedron]", "Zr": "3 N at 2.26 Å, 9 Zr (3 at 3.10 and 6 at 3.29 Å) and 3 Mg at 3.24 Å", "N": "6 Zr at 2.26 Å [NZr₆ octahedron, angles 87 to 93°]"}, "lowest_mixture_of_other_formulas": [{"formula": "Zr2N", "space_group": "P4_2/mnm", "share_of_atoms": 0.75, "formation_energy_eV_per_atom": -1.38, "structure_is_from": "the Materials Project"}, {"formula": "Mg", "share_of_atoms": 0.25}], "energy_above_that_mixture_meV_per_atom": 62}, "structure": {"cell": {"a": 3.291, "c": 23.087}, "sites": [["Mg", "3a", 0, 0, 0], ["Zr", "6c", 0, 0, 0.2197], ["N", "3b", 0, 0, 0.5]], "relaxed_in": "r²SCAN", "before_relaxation": {"source": "a calculated one from the Alexandria database", "space_group": "C2/m", "cell": {"a": 5.696, "b": 3.316, "c": 7.973, "beta": 104.56}, "sites": [["Mg", "2a", 0, 0, 0], ["Zr", "4i", 0.2222, 0, 0.6603], ["N", "2d", 0, 0.5, 0.5]]}}, "notes_on_the_results": {"notes": ["The crystal's relaxation began in space group C2/m with 4 atoms in the primitive cell, and ended within 0.03 Å of the higher symmetry of space group R-3m.", "Through its 3 N, Zr shares edges with 3 Zr, and corners with 9 Zr (Zr–N–Zr 93 to 180°). That count leaves out Mg.", "No lower state came from starting with parallel or opposed spins."]}, "run_times": {"relaxation_and_ground_state": ["The learned potential PET-MAD, first guess at the structure, which DFT may not use (4 atoms): 13 s on 4 vCPUs (AMD EPYC).", "r²SCAN single point, 10 runs: from 3 s (4 atoms, 432 k-points, light settings) to 24 s (4 atoms, 432 k-points, spin-polarised, light settings) on 4 vCPUs, summing to 1.7 min.", "r²SCAN relaxation (4 atoms, 576 k-points, 8 steps): 18 s on 4 vCPUs (AMD EPYC).", "r²SCAN relaxation (4 atoms, 3,072 k-points, 6 steps): 28 s on 16 vCPUs (AMD EPYC).", "r²SCAN single point with band energies (4 atoms, 676 k-points, bands at 761 k-points): 15 s on 4 vCPUs (Intel Xeon 6975P-C).", "Together these used 17 vCPU-minutes."]}}